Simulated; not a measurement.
{"formula": "CsNa2LiH4", "space_group": "Cmcm", "property": "effective masses", "method": {"name": "r²SCAN without spin–orbit coupling or phonons, as the bare bands' conductivity masses, averaged over each edge's carriers at 300 K", "program": "The DFT code and BoltzTraP2 26.3.1", "known_error": "In our tests against HSE06 with spin–orbit coupling, r²SCAN's mean masses were 8% off for the electrons of 12 semiconductors and 13% off for the holes of nine, which were mostly too light."}, "notes": ["A carrier's mass is the harmonic mean over directions.", "The distance to the next band is the least at one k-point, among the states within 0.1 eV of the edge.", "Coordinates of k are in the reciprocal axes of the conventional cell.", "The remaining notes are on the crystal's structure and ground state.", "The gap in r²SCAN is typically 20 to 30% too narrow, by our tests."], "values": {"electron_mass_mₑ": 1.0, "electron_masses_by_direction_mₑ": {"along a": 0.52, "along c": 1.1, "along b": 9.8}, "electron_density_of_states_mass_mₑ": 2.5, "effective_density_of_conduction_states_at_300_K_per_cm3": 9.7e+19, "conduction_bottom_at": "zone-boundary point k = (0.5, 0.5, 0)", "distance_to_the_next_conduction_band_eV": 0.33, "hole_mass_mₑ": 1.8, "hole_masses_by_direction_mₑ": {"along a": 1.5, "along c": 1.9, "along b": 2.1}, "hole_density_of_states_mass_mₑ": 2.2, "effective_density_of_valence_states_at_300_K_per_cm3": 8.2e+19, "valence_top_at": "Γ", "distance_to_the_next_valence_band_eV": 0.14}, "structure": {"cell": {"a": 3.624, "b": 12.467, "c": 11.895}, "sites": [["Cs", "4c", 0, 0.0972, 0.25], ["Na", "8f", 0, 0.3618, 0.0457], ["Li", "4c", 0, 0.8257, 0.25], ["H", "4a", 0, 0, 0], ["H", "4c", 0, 0.3914, 0.25], ["H", "8f", 0, 0.2513, 0.6154]], "relaxed_in": "r²SCAN", "starting_structure": "a calculated one from the Alexandria database"}, "ground_state": {"method": "r²SCAN", "program": "dft", "energy_above_hull_meV_per_atom": 36, "magnetic_order": "none"}, "run_times": {"this_property": ["r²SCAN single point with band energies, 6 runs (16 atoms, 48 k-points): from 6 s (bands at 50 k-points) to 18 s (bands at 320 k-points) on 16 vCPUs, summing to 59 s.", "BoltzTraP2, band interpolation and Boltzmann transport (16 atoms, 5 bands, 753 irreducible k-points): 17 s on 4 vCPUs (AMD EPYC).", "Together these used 17 vCPU-minutes."]}}